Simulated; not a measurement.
{"formula": "La4Cu3Ag", "space_group": "Pmm2", "property": "magnetic ground state among collinear orders", "method": {"name": "r²SCAN", "program": "dft", "known_error": "On metals with no moment on V to Ni or in an f shell in our tests, it told rightly whether a magnet has a net moment or is an antiferromagnet in 4 of 7, gave moments to 7 of 18 that have no magnetic order, and made weak magnets' moments several times too large. Its competing phases and elements may have used any of our builds. Put on one zero, their energies agreed within 0.13 meV per atom in nine of ten, but about one magnetic run in fifty ended in another state."}, "notes": ["The moments are spins alone, and a site's is that within a sphere whose radius is about 0.4 of its atom's shortest bond.", "A label such as La1 counts that element's sites, in the structure's order.", "The polarisation is averaged over about 0.1 eV."], "caution": "Some of these results are doubtful; see the notes after them.", "values": {"magnetic_order": "ferromagnetic", "kind_of_order_is_decided_in_this_method": false, "net_moment_μB_per_formula_unit": 0.64, "magnetisation_T": 0.036, "site_moments_μB": {"La1": 0.06, "La2": 0.05, "La3": 0.04, "La4": 0.05}, "spin_polarisation_at_fermi_level_percent": 2, "list_of_orders": [{"order": "parallel spins", "energy_meV_per_magnetic_atom": 0}, {"order": "no moments", "energy_meV_per_magnetic_atom": 2.5}]}, "structure": {"cell": {"a": 4.089, "b": 4.69, "c": 10.827}, "sites": [["La", "1a", 0, 0, 0], ["La", "1b", 0, 0.5, 0.2961], ["La", "1c", 0.5, 0, 0.503], ["La", "1d", 0.5, 0.5, 0.7758], ["Cu", "1a", 0, 0, 0.7029], ["Cu", "1b", 0, 0.5, 0.5807], ["Cu", "1c", 0.5, 0, 0.2141], ["Ag", "1d", 0.5, 0.5, 0.078]], "relaxed_in": "r²SCAN", "starting_structure": "a calculated one from the Alexandria database"}, "ground_state": {"method": "r²SCAN", "program": "dft", "energy_above_hull_meV_per_atom": 24}, "notes_on_the_results": {"notes": ["By their coarse meshes of k-points, the list's energies can be several meV off.", "The magnetic order is undecided, since the lowest states are too close to rank with confidence. One of them has no moments, and the values are for another. DFT often gives a metal weak moments that the real one lacks, so this one's may not be real.", "This is the lowest state found from nine collinear starts. The list's distances and energies, per La, are from rougher runs with fewer k-points, on the structure relaxed from parallel spins. With the two compared states relaxed and with the full k-points, the best other state lies 3.5 meV per La higher."]}}